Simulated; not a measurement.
{"fragment": "TaBr5", "formula": "TaBr5", "covered_by": "Al*, 24 in the cell, or 17.2 a nm²", "face": "Al₃Ta(110)", "about": "Part of a network of reactions for the thermal atomic layer deposition of Al3Ta on itself. The slab was cut from the crystal at rev-vdW-DF2's lattice (a = 3.846, c = 8.550 Å), and is 8.1 Å thick, with its lowest 57% of atoms held and Al outermost. In rev-vdW-DF2 it had the lowest surface energy of 23 endings of 9 low-index faces that aren't polar, each in its smallest cell, at chemical potentials midway between those of the film's equilibria with its two neighbouring solids. In rev-vdW-DF2's tests of this slab with Cl, CO and an adatom, a finer k-mesh than the energies' moved an energy of adsorption by up to 0.01 eV (0.7%), a wider cell (where the site was the same) by 0.01 eV (0.6%), and more held layers by 0.04 eV (2.3%), where the percentages are of those energies' mean size.", "method": "Plane-wave PAW DFT in our DFT code. rev-vdW-DF2 made the structures and vibrations, from starts that learned potentials proposed, and r²SCAN+rVV10, optB88-vdW and RPBE are single points on those structures. optB88-vdW is close kin to rev-vdW-DF2, so their agreement shows little. RPBE has no dispersion, so it binds large fragments too weakly, to the slab and to each other. A star marks what is adsorbed. Energies are electronic, with no zero-point energy unless they say so. PET-MAD ran with D3 dispersion. The slab is Al66Ta18, with its lowest 48 atoms held, in a cell of 1.40 nm² by 30 Å, with a dipole correction. Its k-mesh is 2×2 shifted for structures and 3×3 for energies, which are extrapolated from a Gaussian smearing of 0.2 eV. Each energy had a search for lower electronic states. rev-vdW-DF2's also tested for a magnet, and the other methods have spin only where it found one. In a bond or a structure the slab's atoms are marked (s) and the layer's (l), and z is from the slab's highest atom under the layer alone. Atoms count as bonded within 1.22 times the sum of their covalent radii plus 0.1 Å, and hollows of different stacking aren't told apart. Wavenumbers are with the slab held still, so by the reduced mass the stretch of a bond to one of its atoms is too low, by up to about half where that atom is much the lighter. The layer is held still too, so the stretch of a heavy atom's bond to one of its light atoms can be several times too low. The layer serves as the surface. Its atoms stay near their places in the lowest arrangement found in which all touch the slab, and none of the slab's moves by over about 1.8 Å. Each energy is taken against that layer alone. Whatever the equation names is added to the whole layer. Whether such a layer would form, or last at a process's temperature, isn't tested here.", "the_layer_alone_in_rev-vdW-DF2": {"copies_by_their_bonds": {"Al to 1 Al": 12, "Al to 5 Al": 6, "Al to 4 Al and 1 Ta": 6}, "contacts_of_bonding_length_between_copies": {"Al–Al": 72}}, "known_errors": ["Against 9 binding energies of H, O and small molecules on Ru, Rh and Ir, derived from measurements, the mean absolute error was 0.33 eV (29% of the mean size) in rev-vdW-DF2, 0.49 (43%) in r²SCAN+rVV10, 0.33 (29%) in optB88-vdW and 0.29 (25%) in RPBE. In rev-vdW-DF2, all of them were too strong. RPBE's error is mostly that of NH₃ and two alkanes, which it binds too weakly or not at all. In rev-vdW-DF2, 7 differences between them of over 0.2 eV (0.61 on average) were 25% off, and 100% had the right sign. So rev-vdW-DF2 missed our pass mark (0.2 eV and 25%, with differences under 50% off and 85% right in sign). Trends between faces are barely tested. No measured case had a halogen, a precursor or a large ligand, or was on Mo or a compound.", "In all 26 whole reactions that were checked against tabulated enthalpies (of metal halides, carbonyls and RuO₄), all four methods put the way from the gaseous precursor to the film too far uphill, by a mean 1.6 to 1.9 eV a molecule (47% to 57% of the mean size). Their spread doesn't show this error, and how it's shared among the steps is unknown.", "That check is of clean faces. Among spectators only two values were checked, water's binding among O on Ru and CO's barrier to burning among O on Rh (with 0.44 of a layer, against the measured 0.5), and the mean absolute error was 0.18 eV (20% of the mean size) in rev-vdW-DF2, 0.33 (37%) in r²SCAN+rVV10, 0.18 (21%) in optB88-vdW and 0.27 (30%) in RPBE. These are too few for a pass.", "A lower arrangement may exist. A fragment that is no step's reactant has seldom had such a start.", "Of 161 random states and tops on covered faces, a search twice as long from another seed found one lower by over 0.1 eV for 29 (18%), by 1.12 eV at most, and only a higher one for 25. It found one for 1 of the 2 that had none.", "In 14 random cases with no spin in the narrower cells, VASP's r²SCAN+rVV10 gave the saddles' heights over their two ends within 0.008 eV of this program's on average (1.0% of their mean size), and 0.04 eV at worst."], "search": "The learned potential PET-MAD relaxed 112 starts, and then 96 changes to the lowest. The starts brought the free molecule down onto the layer, and as that could bond its centre to the surface, 72 more were docked. Another learned potential relaxed the lowest again, with more starts. DFT relaxed 5 of the proposed structures.", "reaction": "TaBr5(g) → TaBr5*", "its_energy_eV": {"covered": {"rev-vdW-DF2": -1.35, "r²SCAN+rVV10": -1.2, "optB88-vdW": -1.51, "RPBE": 0.11, "range": "1.62 eV, 155% of their mean size (0.31 eV without RPBE)", "signs": "differ, but only by RPBE's"}, "clean": {"rev-vdW-DF2": -2.36, "r²SCAN+rVV10": -2.64, "optB88-vdW": -2.37, "RPBE": -0.93}}, "rise_from_the_clean_face_eV": {"rev-vdW-DF2": 1.01, "r²SCAN+rVV10": 1.44, "optB88-vdW": 0.86, "RPBE": 1.03, "range": "0.58 eV, 53% of their mean size (0.58 eV without RPBE)", "signs": "agree"}, "in_rev-vdW-DF2": {"bonded": "Ta to 2 Al; Br to 1 Al (×3)", "bonded_on_the_clean_face": "Ta to 4 Al and 1 Ta; Br to 1 Al (×4)", "bonds_to_the_slab_Å": {"Ta1–Al(l)": [2.69, 2.95], "Br2–Al(l)": [2.56], "Br4–Al(l)": [2.49], "Br6–Al(l)": [2.69]}, "own_bonds_Å": {"Ta1–Br2": 2.69, "Ta1–Br3": 2.46, "Ta1–Br4": 2.83, "Ta1–Br5": 2.52, "Ta1–Br6": 2.59}, "bader_charge_e": -1.58, "bader_charges_e": {"Ta1": 1.34, "Br2": -0.68, "Br3": -0.5, "Br4": -0.68, "Br5": -0.47, "Br6": -0.6}, "work_function_eV": {"the_layer_alone": 4.35, "with_it": 5.1}, "structure_Å": "Ta1 0.00 0.00 5.24; Br2 -1.04 -2.48 5.20; Br3 0.63 2.38 5.36; Br4 -2.75 0.68 5.24; Br5 -0.48 -0.16 7.70; Br6 2.31 -1.12 5.59; Al(l) -0.65 0.15 2.63; Al(l) 2.03 -0.16 3.10; Al(l) -0.73 -3.81 3.03; Al(l) -3.50 0.20 2.91"}, "run_times": ["a search for a fragment's layers with the learned potential PET-MAD (114 atoms): 2,377 s on 16 vCPUs (AMD EPYC).", "anneals by molecular dynamics, and relaxations with a learned potential, and not DFT (108 atoms): 143 s on one shared H100.", "relaxations with a learned potential, and not DFT, 2 runs (108 to 114 atoms): 1 to 11 s each on one shared H100.", "rev-vdW-DF2 relaxation of a slab in our DFT code, 7 runs (108 to 114 atoms): 69 to 790 s each on 16 vCPUs (AMD EPYC, Intel Xeon).", "rev-vdW-DF2 single point on a slab in our DFT code, with a search for lower electronic states, 4 runs (108 to 114 atoms): 59 to 404 s each on 16 vCPUs (AMD EPYC, Intel Xeon).", "a search for a fragment's poses with the learned potential PET-MAD (114 atoms): 1,102 s on 16 vCPUs (Intel Xeon).", "r²SCAN+rVV10 single point on a slab in our DFT code, with a search for lower electronic states, 2 runs (108 to 114 atoms): 243 to 368 s each on 16 vCPUs (AMD EPYC, Intel Xeon).", "optB88-vdW single point on a slab in our DFT code, with a search for lower electronic states, 2 runs (108 to 114 atoms): 49 to 53 s each on 16 vCPUs (AMD EPYC).", "RPBE single point on a slab in our DFT code, with a search for lower electronic states, 2 runs (108 to 114 atoms): 61 to 88 s each on 16 vCPUs (Intel Xeon).", "rev-vdW-DF2 force constants of an adsorbate by finite differences in our DFT code (114 atoms): 958 s on 16 vCPUs (Intel Xeon)."]}